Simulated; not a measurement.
{"formula": "Na2HgPb", "space_group": "Cmcm", "property": "optical response and colour of a metal", "method": {"name": "r²SCAN", "program": "dft", "known_error": "In our tests on 21 metals, its reflectance near 633 nm missed the measured one by 4 percentage points in the median, but by 19 to 28 in copper, TiN and AuAl₂, and in an earlier test by 38 in VN."}, "notes": ["The spectrum is that of independent particles, without local fields or spin–orbit coupling. The free electrons' damping isn't calculated, but taken as 0.1 eV. The transitions between bands are smeared by 0.1 eV, and their lifetimes, which would smooth peaks and dips, are left out.", "A reflectance is a flat surface's at normal incidence, and the colour is that of its mirror reflection in daylight. They and ε are means over polarisations. The film is free-standing and has that mean ε, and the sunlight is AM1.5G. The sphere is far smaller than the wavelength, and a value for a range is a mean over photon energy.", "The lowest plasmon is taken as the first energy at which ε₁ rises through zero with an ε₂ under 2, or under 5 if that zero is sharp. The strongest peak of energy loss can lie far higher. Over 8 eV ε₁ often grazes zero, so the plasmon can be many eV wide, and another zero could have counted. Its energy hasn't been tested against measurement.", "The remaining notes are on the crystal's structure and ground state.", "A real form can lie above another if it is made at high pressure or temperature. DFT can also misrank two forms, as r²SCAN puts rutile above anatase, and hcp Co above bcc."], "structure": {"cell": {"a": 9.658, "b": 7.893, "c": 6.041}, "sites": [["Na", "8g", 0.1836, 0.3355, 0.25], ["Hg", "4a", 0, 0, 0], ["Pb", "4c", 0, 0.6816, 0.25]], "relaxed_in": "r²SCAN", "starting_structure": "a calculated one from the Materials Project"}, "values": {"unscreened_plasma_energy_of_free_electrons_eV": 2.23, "least_unscreened_plasma_energy_over_polarisations_eV": 1.1, "polarisation_of_plasmon_and_onset": "along c", "lowest_plasmon_eV": 8.85, "interband_onset_eV": null, "reflectance_percent": {"450 nm": 59, "550 nm": 62, "633 nm": 65, "650 nm": 64}, "permittivity_at_633_nm": {"ε1": -10, "ε2": 21}, "interband_ε2": {"0.5 eV": 20, "0.75 eV": 46, "1 eV": 46, "1.25 eV": 40, "1.5 eV": 28, "2 eV": 19, "3 eV": 6.3, "5 eV": 3.0}, "plasmonic_quality_−ε1/ε2_at_633_nm": 0.5, "colour_CIELAB": {"L*": 83, "a*": 2, "b*": 3, "C*": 4}, "sunlight_absorbed_by_an_opaque_piece_percent": 40, "daylight_through_a_10_nm_film_percent": 28, "width_of_hyperbolic_range_eV": 0.0, "absorption_of_a_small_sphere_in_water_um2_per_um3": {"400 to 700 nm": 18, "700 to 1350 nm": 3.5}, "mean_interband_ε2_from_800_to_2500_nm": 39}, "ground_state": {"method": "r²SCAN", "program": "dft", "energy_above_hull_meV_per_atom": 24, "magnetic_order": "none"}, "notes_on_the_results": {"notes": ["The free electrons' plasma energy is 2.23 eV (1.1 along a, 2.5 along b and 2.7 along c). The plasmon is given for light polarised along c, where the crystal conducts best. That polarisation's ε₁ first rises through zero at 0.40 eV, but with an ε₂ of 39 that is too damped to count as a plasmon. The lowest zero that is sharp, or has little loss, is the plasmon at 8.85 eV.", "Up to 8 eV, the mean ε₂ of the transitions between bands has a local peak of 52 at 0.9 eV. For light polarised along c, the ε₂ of the transitions between bands is already over 1 at 0.3 eV, the lowest energy that is looked at, so no onset is given. A clear window, in which it stays under 1 just above the plasmon, is looked for only where the plasmon lies under 5 eV.", "At 633 nm, by axis, ε is 0.88 + 20i along a, −20 + 20i along b and −12 + 22i along c. Depending on the polarisation, it reflects 53% along a, 75% along b and 67% along c, a contrast of 23 points by the unrounded values.", "The absorption of a small sphere of it in water has no strong, clear peak between 0.5 and 5 eV, but rises to 157 μm² per μm³ by 5 eV. The sphere's plasmon needs ε₁ near −3.5 and a small ε₂.", "From 4.37 eV to 5.85 eV, ε₁ is negative for one polarisation and positive for another, and that is the widest of several such stretches. But to count as hyperbolic it has to be larger in size than ε₂ in both, and no such range is 0.05 eV wide. Within that stretch it comes nearest at 4.92 eV, where ε is 1.4 + 3.9i along a, −3.1 + 2.3i along b and −2.9 + 3.1i along c.", "The remaining notes are on the crystal's structure and ground state.", "Another structure of this formula, one built by analogy with a form of Na₂CdPb, in space group F-43m, lies 7 meV per atom below the crystal."]}, "run_times": {"this_property": ["r²SCAN single point with independent-particle optics (8 atoms, 288 k-points, 144-point k-mesh for the optics, 116 bands, k·p interpolation between the k-points): 89 s on 4 vCPUs (AMD EPYC)."]}}